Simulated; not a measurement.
{"formula": "NaSb", "space_group": "P2_1/c", "property": "relaxed structure and ground state", "method": {"name": "r²SCAN+rVV10", "program": "dft", "spin_orbit_shift_from": {"band gap": "r²SCAN+rVV10+SOC", "formation energy": "r²SCAN+rVV10+SOC"}, "in_general": "The crystal is relaxed with density functional theory in a plane-wave PAW code, using r²SCAN+rVV10, with spin. That is r²SCAN, a meta-GGA functional, with the nonlocal rVV10 term for dispersion forces. DFT starts from a learned potential's guess (PET-MAD or PET-OMat) where that lies near the starting structure, and from the starting structure too where the guess goes far. A few collinear magnetic orders are tried wherever a moment survives, and the relaxation keeps the starting symmetry unless such an order lowers it. All this is at 0 K, for perfectly ordered crystals, without zero-point energy, spin–orbit coupling or a Hubbard U."}, "values": {"volume_Å3_per_atom": 29.17, "density_g_per_cm3": 4.12, "formation_energy_eV_per_atom": -0.437, "cohesive_energy_eV_per_atom": 2.4, "band_gap_eV": 0.69, "least_direct_gap_eV": 0.88, "formation_energy_with_spin_orbit_eV_per_atom": -0.439, "band_gap_with_spin_orbit_eV": 0.68, "magnetic_order": "none"}, "structure": {"cell": {"a": 6.731, "b": 6.299, "c": 12.37, "beta": 117.12}, "sites": [["Na", "4e", 0.23, 0.0999, 0.3263], ["Na", "4e", 0.233, 0.6625, 0.5404], ["Sb", "4e", 0.2911, 0.1617, 0.6036], ["Sb", "4e", 0.3049, 0.598, 0.2966]], "relaxed_in": "r²SCAN+rVV10", "starting_structure": "a measured one from the Crystallography Open Database", "before_relaxation": {"space_group": "P2_1/c", "cell": {"a": 6.8, "b": 6.34, "c": 12.48, "beta": 117.6}, "sites": [["Na", "4e", 0.2108, 0.1108, 0.3251], ["Na", "4e", 0.2179, 0.6725, 0.5409], ["Sb", "4e", 0.2932, 0.1599, 0.6051], ["Sb", "4e", 0.3076, 0.6006, 0.2954]]}}, "measured": ["Measured at an unlisted temperature: a = 6.800 Å, b = 6.340 Å, c = 12.480 Å and β = 117.60° (Wyckoff, Crystal Structures, volume 1, 1963; COD 9008950). The relaxed volume is 2.1% smaller. In the measured cell, the relaxed fractional coordinates put every atom within 0.15 Å of its measured place."], "notes_on_the_results": {"notes": ["Relaxed NaSb: space group P2_1/c, 16 atoms in the primitive cell, 29.17 Å³ per atom, 4.12 g/cm³", "Neighbours: Na1 has 6 Sb at 3.21 to 3.36 Å and 3 Na (1 at 3.55, 1 at 3.82 and 1 at 3.91 Å). Na2 has 6 Sb at 3.22 to 3.34 Å and 4 Na at 3.49 to 3.91 Å. Sb1 has 2 Sb at 2.85 and 2.86 Å (106° apart) and 6 Na at 3.22 to 3.36 Å. Sb2 has 2 Sb at 2.85 and 2.86 Å (109° apart) and 6 Na at 3.21 to 3.34 Å.", "DFT ends in this structure both from the starting structure and from a learned potential's guess.", "Formation energy: −0.437 eV per atom, from bcc Na (space group Im-3m) and rhombohedral Sb (space group R-3m).", "Magnetism: no moments survive from a start with parallel spins.", "Band gap (r²SCAN+rVV10): 0.69 eV, indirect, from a point near k = (0.45, 0.39, 0.03) to a point near k = (0.26, 0, −0.06). The least direct gap is 0.88 eV, at a point near k = (0.25, 0, 0.04). Here k is in the reciprocal axes of the conventional cell.", "Band gap in r²SCAN+rVV10, with spin–orbit coupling: 0.68 eV, against 0.69 eV without it. With it the least direct gap is 0.86 eV.", "In r²SCAN+rVV10 the coupling lowers the formation energy by 0.002 eV per atom, to −0.439."]}, "run_times": {"this_calculation": ["r²SCAN+rVV10 single point, 4 runs (16 atoms): from 22 s (18 k-points, spin-polarised) to 42 s (90 k-points) on 4 vCPUs (Intel Xeon), summing to 1.9 min.", "r²SCAN+rVV10 relaxation, 2 runs (16 atoms): 31 s (48 k-points, 6 steps) and 32 s (18 k-points, 5 steps) on 4 vCPUs (Intel Xeon).", "r²SCAN+rVV10 single point with band energies, 2 runs (16 atoms, 48 k-points): 13 s (bands at 119 k-points) and 15 s (bands at 65 k-points) on 16 vCPUs.", "r²SCAN+rVV10 single point with band energies, 2 runs (16 atoms, 48 k-points): 22 s (bands at 10 k-points) and 30 s (bands at 49 k-points) on 4 vCPUs (Intel Xeon 6975P-C).", "r²SCAN+rVV10+SOC single point with band energies (16 atoms, 36 k-points, bands at 16 k-points): 10 s on 16 vCPUs (AMD EPYC 9R45).", "Together these used 26 vCPU-minutes."]}}